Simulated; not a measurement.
{"formula": "CdBe2Se3", "space_group": "Fdd2", "property": "point defect", "of": {"defect": "Al on Be's site", "site": ["Be", "8a", 0, 0, 0.4989]}, "method": {"name": "HSE06 supercell at one k-point, with the atoms held where r²SCAN left them after a search in PBEsol, and corrected for its size", "program": "VASP 6.6.1, with our DFT code for the band gap and the permittivities, and pydefect 0.10.1 for the correction"}, "notes": ["Only the nearest neighbours are listed, so longer bonds may be left out.", "The remaining notes are on the crystal's structure and ground state.", "The gap in r²SCAN is typically 20 to 30% too narrow, by our tests."], "caution": "Some of these results are doubtful; see the notes after them.", "values": {"host_band_gap_eV": 3.34, "stable_charges": [1, -1], "further_charges_may_be_stable": true, "transition_levels": [{"charges": "+1/-1", "above_valence_band_eV": 2.96, "below_conduction_band_eV": 0.38}]}, "structure": {"cell": {"a": 7.817, "b": 23.376, "c": 10.769}, "sites": [["Cd", "16b", 0.0056, 0.172, 0], ["Be", "8a", 0, 0, 0.0007], ["Be", "8a", 0, 0, 0.4989], ["Be", "16b", 0.0016, 0.1649, 0.4972], ["Se", "16b", 0.0033, 0.2635, 0.1389], ["Se", "16b", 0.0268, 0.4243, 0.6218], ["Se", "16b", 0.0283, 0.082, 0.6102]], "relaxed_in": "r²SCAN", "starting_structure": "a calculated one from the Alexandria database"}, "ground_state": {"method": "r²SCAN", "program": "our DFT code", "energy_above_hull_meV_per_atom": 52, "magnetic_order": "none"}, "notes_on_the_results": {"notes": ["Charges from +1 to −1 were calculated, in a supercell of 72 atoms whose images lie 10.8 Å apart. There, at one mean-value k-point, away from Γ, VASP relaxed 13 defect structures with PBEsol, and then, with r²SCAN, the best at each charge that the defect held. A relaxation stops, often at its first step in the second functional, once it is predicted to gain under 4 meV more in the first or 8 meV in the second, and that gain is counted. One that runs out of steps may have up to 50 meV left. The size correction (after Kumagai and Oba) uses a static permittivity of 8.8 to 9.3 by axis. Of three sites it is on the one that is lowest at a charge of +1, by 0.08 and 0.09 eV in PBEsol. Its other charges were started only there, and on another site its levels may differ.", "VASP then ran HSE06 on four of the defect's structures and on the perfect cell, with the atoms held. Those are the states that were stable in r²SCAN or might become so, and the hybrid hasn't tested any other charge. The valence-band top is the perfect cell's highest level, moved by r²SCAN's step from its k-point to the true top, and the gap of 3.3 eV is HSE06's by our DFT code.", "As the Fermi level rises through the gap, the defect's charge goes from +1 to −1. (+1/−1) lies 2.96 eV above the valence-band top and 0.38 eV below the conduction-band bottom. It takes more than one electron at once, but there the charge 0 lies 0.03 eV higher, so near that a negative U isn't shown.", "Counting from the valence-band top, the study from r²SCAN's energies, in the same gap, has (+1/0) at 2.81 eV; (0/−1) unsettled at 3.10 eV. That study's energy at a charge of 0 isn't plain r²SCAN's, whose self-interaction tends to spread a carrier. The trapped electron's energy is taken from its orbital, as calculated in the same structure without that carrier. Not all of that study's levels are settled.", "At a charge of +1, it has 4 Se at 2.38 to 2.41 Å, where Be had 4 Se at 2.27 to 2.33 Å. At a charge of −1, it has 4 Se at 2.52 to 2.77 Å and 1 Cd at 2.69 Å, where Be had 4 Se at 2.27 to 2.33 Å, and lies 0.6 Å off the site, and one Se atom has moved 0.7 Å away from the defect's site.", "With self-interaction taken out, the study in r²SCAN traps an electron 0.53 eV from the conduction-band bottom, at a charge of 0. Methods can differ by half an eV or more on such a carrier, even on one structure.", "HSE06 often makes so wide a gap too narrow, by a few tenths of an eV or, in the widest, by over 2 eV, so levels may lie further from one edge or both than is given, and one just inside the true gap may be missed."], "on_the_method": {"known_error": "Twenty donors' levels were 0.13 eV from measured ones on average, but the eight deeper than 0.1 eV were 0.3 off and the worst 1.2."}}, "run_times": {"this_property": ["Our DFT code, r²SCAN single point (24 atoms, 25 k-points): 26 s on 4 vCPUs (AMD EPYC).", "Our DFT code, HSE06 single point with band energies (24 atoms, 25 k-points, bands at 2 k-points): 4.1 min on 16 vCPUs (AMD EPYC).", "Our DFT code, r²SCAN single point with band energies (24 atoms, 48 k-points, bands at 4 k-points): 36 s on 4 vCPUs (AMD EPYC).", "Our DFT code, r²SCAN DFPT Γ-point phonons, permittivity and Born charges with their ground state (24 atoms, 32 k-points, further k-points of its own for the field's response): 3.4 min on 16 vCPUs (AMD EPYC).", "pydefect, finite-size charge corrections, 20 runs: 2 to 4 s each on 4 vCPUs, summing to 57 s.", "Its runs, timed or not, include those on the perfect crystal, and the semilocal search for the defect's structures."]}}